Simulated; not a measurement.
{"material": "amorphous SiO₂/largely crystalline HfO₂ with an oxide layer of 50% Dy and 50% Ga", "family": "dipole layers between amorphous silica and largely crystalline hafnia", "design": {"dopant": "Ga", "codopant": "Dy", "share": 50}, "added_cations_1e14_per_cm2": {"Dy": 3.63, "Ga": 3.63}, "method": "Learned potentials made this structure. NEP89 quenched the two films, and PET-MAD relaxed them, and then, with every mass set to 25 u, melted the middle of the stack at 5000 K, held it at 3200 K for 4.5 ps, cooled it to 1400 K in 9 ps and then to 100 K, and relaxed it. r²SCAN in our DFT code at 500 eV (PAW, Γ point, dipole correction) then relaxed it for up to 12 steps, towards 0.12 eV/Å. Atoms tagged 0 stayed where the potentials put them, and those tagged 2 moved as one body. The undoped stacks' and crystalline oxides' values were calculated beforehand in our DFT code, with the same PAW files. A threshold shift is the vacuum step of a blank, which is the same stack with a layer of HfO₂, less this stack's. The learned potential is poor for open 4f shells, so it melted Y in place of Dy, and only the DFT relaxation tells the two apart. There Dy is trivalent, with its 4f electrons held in the core, so their levels are left out of the gap.", "check_against_measurements": "This method missed its check: for six elements, differences between mean shifts were 0.32 V off, where 0.25 was allowed and predicting no change gives 0.44. That supports a large change's direction, and not its size. The other quantities are unchecked. Measured with Dy alone, in other stacks: about −0.25 V from a 1 nm cap, of which an unknown share reached the interface (Van Elshocht et al., Journal of Vacuum Science and Technology B 27, 209, 2009). No measured shift was compared for Ga.", "limits": "There is no silicon channel, gate metal or fixed charge, and the layer was put at the interface by hand. The potentials have no explicit long-range electrostatics. PET-MAD's energies favour large dipoles more than r²SCAN's do, so it probably exaggerates differences between layers. The slab's free faces can set its gap. The melt's height is fixed by an assumed volume for each oxide, which the added thickness mostly repeats.", "note": "This is one small glass. Its step scatters from glass to glass by 0.6 to 1.2 V, depending on the layer, so only the mean of many is a prediction. A state's shares are as our DFT code divides it among the atoms, and another division would give other shares.", "caution": "Some of these results are doubtful; see the notes after them.", "zero_of_the_shifts": "The blank only adds HfO₂ to HfO₂, which should shift nothing, yet its vacuum step lies 0.26 ± 0.05 V from that of the stack with no layer, for an unknown cause. So the zero of these shifts is unsure by about that much, and those from the blank were mostly more negative than the measured ones. This layer's mean shift is negative from the blank and positive from the stack with no layer, so the calculation doesn't show which way it moves a threshold.", "threshold_shift_of_all_cells_V": {"mean": -0.204, "standard_error": 0.069, "cells": 127, "mean_from_the_stack_with_no_layer": 0.061}, "r2SCAN": {"vacuum_step_hafnia_less_silica_eV": -1.0, "slab_gap_eV": 3.917, "highest_filled_state_shares": {"O": 0.95, "Si": 0.0, "Hf": 0.02, "Dy": 0.02, "Ga": 0.01}, "lowest_empty_state_shares": {"O": 0.59, "Si": 0.06, "Hf": 0.13, "Dy": 0.03, "Ga": 0.2}, "threshold_shift_V": -0.414, "largest_force_left_eV_per_angstrom": 0.118, "dopants": {"Dy": {"effective_coordination_number": 4.88, "oxygen_bond_angstrom": 2.238, "share_of_its_oxygens_on_Si": 0.53, "share_of_its_oxygens_on_Hf": 0.59}, "Ga": {"effective_coordination_number": 4.11, "oxygen_bond_angstrom": 1.874, "share_of_its_oxygens_on_Si": 0.36, "share_of_its_oxygens_on_Hf": 0.71}}, "Si_O_Si_bridges": 42, "oxygens_on_one_Si": 12, "O_O_bonds": 0}, "structure_from_the_learned_potentials": {"cell_angstrom": [10.5, 10.5, 29.0], "elements": "O O O O O Si Si O Si Si Si O Si Si O O O Si O Si Si O O Si Si Si O O O O O Si O O O O O O O O Si O O O Si O O O O O O O O Si O O O Si Si O Si Si Si O Si O Si O O O O O Hf O O O Hf O Hf O O O O O O O Hf O O O Hf Hf O O O O Hf O O O O O O Hf Hf O Hf O Hf O O Hf O O Hf Hf O O Hf O Hf O Hf O Hf O Hf O O Hf O Hf O O Hf O O O O O O O Hf Hf O O Dy O O O O O O Ga Ga O Dy Dy Ga Ga O O Dy O", "tags": "10101100000011110010110100110001001100111010000101011100101101001011011021122222121211221221222121211111111222211122211221121112221212122121121111111111111111111111", "positions_angstrom": [[0.551, 7.295, 11.557], [6.463, 9.793, 5.407], [7.83, 5.437, 12.476], [7.145, 3.904, 5.788], [5.369, 5.729, 12.751], [9.326, 0.747, 9.184], [5.062, 9.721, 6.245], [4.737, 3.018, 6.331], [2.286, 0.317, 6.325], [1.471, 7.931, 7.594], [6.609, 5.971, 8.68], [3.157, 4.156, 8.061], [0.237, 6.531, 12.994], [8.921, 4.412, 11.962], [1.289, 8.037, 9.188], [1.481, 6.649, 13.976], [5.326, 6.929, 8.306], [5.747, 4.28, 6.523], [2.82, 10.378, 13.123], [3.699, 2.698, 7.521], [1.827, 7.337, 10.514], [5.654, 3.9, 14.762], [3.79, 0.089, 5.689], [5.611, 5.496, 14.375], [8.681, 3.822, 6.356], [6.807, 9.943, 8.674], [9.787, 10.054, 10.135], [6.939, 7.818, 12.127], [4.597, 8.189, 6.135], [6.177, 4.528, 8.074], [0.676, 4.201, 8.7], [4.012, 2.003, 10.331], [8.748, 3.639, 7.976], [8.982, 10.395, 5.468], [1.57, 3.915, 14.589], [6.58, 5.94, 10.284], [1.889, 9.407, 7.036], [8.011, 6.479, 7.96], [9.842, 2.152, 9.878], [7.668, 0.765, 9.106], [2.201, 4.347, 9.366], [4.516, 2.015, 8.74], [4.626, 1.316, 14.678], [9.978, 0.842, 7.684], [9.97, 1.032, 6.068], [5.452, 10.163, 7.784], [8.366, 7.775, 5.645], [2.727, 3.144, 10.383], [2.732, 6.909, 7.341], [2.86, 8.396, 11.217], [0.962, 0.732, 5.461], [3.284, 0.515, 10.595], [5.146, 2.177, 11.453], [3.435, 9.851, 11.703], [9.45, 2.54, 5.709], [2.49, 1.681, 7.198], [7.465, 10.355, 12.172], [7.912, 9.303, 5.986], [6.436, 9.268, 11.59], [6.439, 9.099, 9.985], [9.066, 6.73, 6.7], [6.606, 6.253, 11.847], [4.341, 6.862, 6.996], [4.889, 5.607, 6.091], [3.328, 0.326, 14.606], [9.337, 5.275, 6.018], [9.75, 3.622, 9.213], [4.974, 9.592, 12.137], [0.046, 7.358, 7.03], [2.305, 5.798, 10.17], [9.132, 4.566, 10.377], [7.828, 9.237, 7.62], [9.522, 9.44, 22.053], [10.15, 2.433, 19.914], [10.297, 7.458, 18.117], [0.134, 0.69, 21.774], [6.853, 7.689, 23.144], [5.702, 2.44, 23.583], [4.262, 2.438, 22.064], [2.894, 9.431, 23.526], [9.798, 9.322, 20.023], [0.449, 5.94, 23.589], [7.564, 1.028, 14.962], [5.702, 5.943, 23.583], [6.006, 8.905, 15.562], [6.126, 1.504, 17.328], [6.854, 4.19, 23.149], [2.892, 5.934, 23.537], [6.324, 9.572, 18.323], [0.135, 4.188, 21.777], [9.519, 2.44, 22.056], [0.819, 7.826, 19.717], [2.856, 0.688, 21.578], [5.382, 4.188, 21.767], [2.893, 2.43, 23.542], [3.446, 9.483, 15.601], [9.52, 5.94, 22.052], [2.1, 1.093, 15.376], [0.45, 2.437, 23.593], [1.562, 9.542, 18.921], [8.85, 0.331, 17.638], [0.868, 9.111, 16.131], [2.024, 6.24, 16.623], [4.902, 2.757, 16.319], [10.138, 0.552, 19.08], [1.926, 6.088, 19.408], [7.111, 10.27, 16.465], [5.383, 7.686, 21.758], [4.265, 5.936, 22.063], [2.859, 7.676, 21.578], [8.141, 2.444, 23.521], [8.865, 5.84, 18.122], [9.48, 7.458, 13.456], [5.284, 2.456, 19.945], [1.602, 7.685, 23.162], [1.6, 4.185, 23.169], [8.11, 4.19, 21.564], [4.462, 9.43, 19.947], [3.334, 5.344, 18.091], [8.109, 0.694, 21.564], [6.85, 0.69, 23.147], [9.869, 5.846, 19.961], [1.184, 3.13, 16.566], [8.141, 9.44, 23.514], [0.73, 4.215, 19.637], [3.2, 3.917, 16.358], [5.591, 7.831, 19.191], [2.857, 4.178, 21.585], [0.451, 9.438, 23.59], [4.266, 9.436, 22.055], [5.155, 4.225, 17.808], [1.602, 0.686, 23.165], [4.333, 7.363, 17.665], [0.138, 7.69, 21.768], [6.14, 4.226, 19.563], [5.702, 9.44, 23.576], [8.142, 5.944, 23.516], [3.711, 1.013, 17.766], [8.112, 7.688, 21.561], [7.835, 4.218, 18.654], [10.498, 4.332, 17.738], [5.38, 0.69, 21.762], [5.177, 0.647, 19.034], [2.222, 10.27, 17.189], [10.174, 2.481, 15.419], [10.351, 0.444, 13.354], [6.619, 1.77, 13.183], [8.568, 9.06, 15.535], [8.658, 2.95, 12.566], [4.763, 5.857, 19.82], [9.437, 6.342, 16.075], [4.248, 6.255, 15.008], [6.852, 6.305, 14.948], [4.568, 7.961, 15.918], [0.513, 7.344, 16.416], [2.32, 3.63, 18.635], [9.959, 0.282, 15.55], [9.541, 9.458, 12.143], [2.484, 5.441, 14.989], [8.325, 7.355, 14.985], [10.336, 4.947, 12.657], [0.863, 1.248, 17.546], [0.284, 2.597, 13.416], [7.227, 6.863, 18.634]]}, "structure_after_r2SCAN": {"cell_angstrom": [10.5, 10.5, 29.0], "elements": "O O O O O Si Si O Si Si Si O Si Si O O O Si O Si Si O O Si Si Si O O O O O Si O O O O O O O O Si O O O Si O O O O O O O O Si O O O Si Si O Si Si Si O Si O Si O O O O O Hf O O O Hf O Hf O O O O O O O Hf O O O Hf Hf O O O O Hf O O O O O O Hf Hf O Hf O Hf O O Hf O O Hf Hf O O Hf O Hf O Hf O Hf O Hf O O Hf O Hf O O Hf O O O O O O O Hf Hf O O Dy O O O O O O Ga Ga O Dy Dy Ga Ga O O Dy O", "tags": "10101100000011110010110100110001001100111010000101011100101101001011011021122222121211221221222121211111111222211122211221121112221212122121121111111111111111111111", "positions_angstrom": [[0.678, 7.236, 11.591], [6.463, 9.793, 5.407], [7.836, 5.452, 12.439], [7.145, 3.904, 5.788], [5.345, 5.496, 12.664], [9.327, 0.738, 9.181], [5.062, 9.721, 6.245], [4.737, 3.018, 6.331], [2.286, 0.317, 6.325], [1.471, 7.931, 7.594], [6.609, 5.971, 8.68], [3.157, 4.156, 8.061], [0.2, 6.448, 12.967], [8.88, 4.379, 11.937], [1.29, 7.999, 9.193], [1.32, 6.516, 14.11], [5.326, 6.929, 8.306], [5.747, 4.28, 6.523], [2.758, 10.215, 13.048], [3.699, 2.698, 7.521], [1.894, 7.291, 10.49], [5.655, 3.65, 14.634], [3.79, 0.089, 5.689], [5.575, 5.247, 14.288], [8.681, 3.822, 6.356], [6.807, 9.943, 8.674], [9.798, 10.015, 10.075], [6.745, 7.745, 12.161], [4.597, 8.189, 6.135], [6.177, 4.528, 8.074], [0.676, 4.201, 8.7], [3.968, 1.972, 10.313], [8.748, 3.639, 7.976], [8.982, 10.395, 5.468], [1.534, 3.702, 14.458], [6.58, 5.912, 10.268], [1.889, 9.407, 7.036], [8.011, 6.479, 7.96], [9.851, 2.139, 9.876], [7.666, 0.766, 9.102], [2.2, 4.318, 9.36], [4.516, 2.015, 8.74], [4.591, 1.129, 14.569], [9.978, 0.842, 7.684], [9.97, 1.032, 6.068], [5.452, 10.163, 7.784], [8.366, 7.775, 5.645], [2.69, 3.102, 10.359], [2.732, 6.909, 7.341], [2.991, 8.325, 11.119], [0.962, 0.732, 5.461], [3.229, 0.483, 10.537], [5.088, 2.138, 11.433], [3.442, 9.814, 11.63], [9.45, 2.54, 5.709], [2.49, 1.681, 7.198], [7.508, 10.258, 12.126], [7.912, 9.303, 5.986], [6.425, 9.221, 11.568], [6.466, 9.05, 9.961], [9.066, 6.73, 6.7], [6.547, 6.175, 11.834], [4.341, 6.862, 6.996], [4.889, 5.607, 6.091], [3.303, 0.134, 14.528], [9.337, 5.275, 6.018], [9.752, 3.609, 9.208], [4.993, 9.704, 12.075], [0.046, 7.358, 7.03], [2.36, 5.759, 10.15], [9.106, 4.544, 10.355], [7.828, 9.237, 7.62], [9.276, 9.198, 21.785], [10.035, 2.2, 19.705], [10.21, 7.168, 17.851], [-0.112, 0.448, 21.506], [6.607, 7.447, 22.876], [5.456, 2.198, 23.315], [4.016, 2.196, 21.796], [2.648, 9.189, 23.258], [9.618, 9.052, 19.77], [0.204, 5.698, 23.321], [7.503, 0.85, 14.866], [5.456, 5.701, 23.315], [6.062, 8.623, 15.424], [6.127, 1.232, 17.217], [6.608, 3.948, 22.881], [2.646, 5.692, 23.269], [6.349, 9.277, 18.218], [-0.111, 3.946, 21.509], [9.273, 2.198, 21.788], [0.644, 7.545, 19.49], [2.61, 0.446, 21.31], [5.136, 3.946, 21.5], [2.647, 2.188, 23.274], [3.486, 9.285, 15.494], [9.274, 5.698, 21.784], [2.086, 0.867, 15.333], [0.204, 2.195, 23.325], [1.457, 9.271, 18.808], [8.848, 0.104, 17.473], [0.92, 8.863, 16.029], [1.992, 5.959, 16.538], [4.903, 2.506, 16.239], [10.108, 0.306, 18.938], [1.8, 5.816, 19.244], [7.126, 10.052, 16.34], [5.137, 7.444, 21.49], [4.019, 5.694, 21.795], [2.614, 7.434, 21.31], [7.895, 2.202, 23.253], [8.796, 5.504, 17.834], [9.416, 7.376, 13.313], [5.32, 2.255, 19.731], [1.356, 7.443, 22.895], [1.354, 3.943, 22.901], [7.864, 3.948, 21.296], [4.329, 9.187, 19.693], [3.278, 5.108, 17.962], [7.864, 0.452, 21.296], [6.604, 0.448, 22.879], [9.712, 5.592, 19.712], [1.208, 2.863, 16.444], [7.895, 9.198, 23.246], [0.642, 3.986, 19.446], [3.194, 3.652, 16.194], [5.541, 7.565, 19.053], [2.611, 3.936, 21.317], [0.205, 9.196, 23.322], [4.021, 9.194, 21.787], [5.13, 4.022, 17.632], [1.356, 0.444, 22.897], [4.308, 7.134, 17.502], [-0.108, 7.448, 21.501], [6.172, 4.054, 19.345], [5.456, 9.198, 23.309], [7.896, 5.702, 23.248], [3.721, 0.797, 17.664], [7.866, 7.446, 21.294], [7.809, 3.847, 18.345], [10.444, 4.091, 17.545], [5.134, 0.448, 21.494], [5.212, 0.402, 18.921], [2.241, 10.008, 17.132], [10.15, 2.252, 15.341], [10.347, 0.322, 13.267], [6.546, 1.667, 13.147], [8.601, 8.875, 15.402], [8.562, 2.924, 12.529], [4.596, 5.62, 19.631], [9.374, 6.092, 15.815], [4.204, 6.015, 14.879], [6.799, 6.065, 14.885], [4.583, 7.738, 15.775], [0.494, 7.072, 16.155], [2.239, 3.365, 18.442], [10.029, 0.052, 15.47], [9.547, 9.36, 12.069], [2.463, 5.192, 14.906], [8.228, 7.196, 14.845], [10.319, 4.876, 12.602], [0.863, 0.972, 17.44], [0.157, 2.467, 13.336], [7.073, 6.361, 18.561]]}, "notes_on_the_results": {"known_limit": "Where our DFT code holds a lanthanide's 4f shell in the core, it uses pslibrary's PAW files with an added f projector. That projector was set by agreement with VASP, so a repeat in VASP isn't wholly independent. "}, "run_times": ["melt and quench of 2 cells with the learned potential PET-MAD, 64 runs (164 atoms): 2,379 to 7,115 s each on 4 vCPUs (AMD EPYC, Intel Xeon).", "r²SCAN relaxation in our DFT code, 128 runs (164 atoms): 133 to 1,207 s each on 16 vCPUs (AMD EPYC, Intel Xeon).", "HSE06 single point in our DFT code, 4 runs (164 atoms): 446 to 975 s each on 16 vCPUs (AMD EPYC, Intel Xeon)."]}